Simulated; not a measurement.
{"formula": "Na2Pu2O7", "space_group": "C2/m", "property": "magnetic ordering temperature, exchange couplings and magnons", "method": {"name": "r²SCAN+U (U = 1 eV on Pu) fit to collinear orders' energies, with a classical Monte Carlo", "program": "The DFT code and UppASD 6.0.2", "known_error": "Our tests had too few crystals with such spins to give its error."}, "notes": ["The couplings are from the energies of collinear orders, with the relaxed crystal held. 26 runs were made, in cells of up to 44 atoms. The k-meshes have 16 to 30 points.", "The Curie–Weiss temperature is much rougher than an ordering temperature, and can have the wrong sign where couplings compete.", "With a U the couplings and magnons may still be too strong. Classical spins order too low, which can hide that in the temperature.", "An element's sites are numbered as they come in the structure.", "The remaining notes are on the crystal's structure and ground state.", "With spin–orbit coupling a gap in r²SCAN+U is usually too narrow, so it needn't be nearer the real one than the gap without.", "r²SCAN+U can choose the wrong magnetic order, or give one to a crystal that really has none."], "caution": "The crystal's structure or ground state is in some doubt; see the notes after the results.", "structure": {"cell": {"a": 12.532, "b": 8.043, "c": 6.671, "beta": 110.96}, "sites": [["Na", "2a", 0, 0, 0], ["Na", "2b", 0, 0.5, 0], ["Na", "4h", 0, 0.248, 0.5], ["Pu", "4e", 0.25, 0.25, 0], ["Pu", "4i", 0.2572, 0, 0.5444], ["O", "4i", 0.1013, 0, 0.4377], ["O", "4i", 0.2846, 0, 0.9268], ["O", "4i", 0.4142, 0, 0.6354], ["O", "8j", 0.0957, 0.213, 0.9008], ["O", "8j", 0.2397, 0.285, 0.6936]], "relaxed_in": "r²SCAN+U (U = 1 eV on Pu)", "starting_structure": "a guess, made by putting other elements into another crystal's structure, and relaxing or resizing it with learned potentials"}, "values": {"neel_temperature_K": null}, "ground_state": {"method": "r²SCAN+U", "program": "dft", "energy_above_hull_meV_per_atom": 0, "magnetic_order": "antiferromagnetic"}, "notes_on_the_results": {"notes": ["Because of the f moments of Pu, none of the figures below is given as a value.", "They are fitted to E = −Σ J e·e over pairs of unit vectors, so a positive J favours parallel spins. There are 16 couplings, out to 7.3 Å, which take in those of longer bonds. Of the couplings, 4 are too small to tell from none, and taken as none. The fit misses the energies by 0.04 meV per spin, where those energies span 15 meV per spin. The spins are Pu1 1.0 and Pu2 3.0 μB, by the orders' net moments. Spin–orbit coupling is left out, and the functional describes the f moments of Pu badly, so what follows may be far from the truth.", "The chief couplings in meV, each with the first atom's number of such neighbours and how their spins lie: Pu1–Pu2 +6.45 (2 at 3.67 Å, parallel), −1.30 (2 at 4.12 Å, opposed), −0.09 (2 at 6.41 Å, opposed), +0.23 (2 at 7.03 Å, opposed); Pu1–Pu1 −0.87 (2 at 4.02 Å, parallel), −0.84 (2 at 6.67 Å, opposed); Pu2–Pu2 −0.85 (2 at 4.06 Å, opposed), −0.30 (1 at 6.26 Å, opposed), −0.20 (1 at 6.32 Å, opposed), +0.23 (2 at 6.67 Å, opposed), −0.09 (1 at 6.89 Å, parallel), +0.56 (2 at 7.34 Å, parallel).", "All of one atom's couplings add up to: Pu1 +15.2, Pu2 +18.0 meV. In such a sum each counts as positive where it favours this order. In the model, parallel spins lie 4.0 meV per spin above this order, with the structure held.", "In the model this order is stable against every small turn, so no spiral, canting or other order lies lower.", "In a classical Monte Carlo (UppASD) it orders at 31 K, against 64 K in mean field. The Curie–Weiss temperature is +21 K for these classical spins.", "Magnons, by UppASD's linear spin-wave theory without anisotropy: their band is 41 meV wide, and long waves travel at 3.4 km/s in the fastest direction and 1.1 in the slowest.", "With the same couplings, quantum spins that all had one S would have mean-field and Curie–Weiss temperatures (S + 1)/S times as large as these classical ones. But the model's moments differ in size, and if the real spins do too, no such factor holds.", "The remaining notes are on the crystal's structure and ground state.", "The ground state's moments on plutonium are the spins alone, without the orbital moments that spin–orbit coupling brings. The real moments on plutonium, and their order, may be quite different, or they may vanish.", "The ground state's band edges weren't searched for again with spin–orbit coupling, so its gap with that may be too wide."]}, "run_times": {"this_property": ["r²SCAN+U single point, 24 runs (spin-polarised): from 28 s to 2.8 min (both of those: 44 atoms, 18 k-points) on 16 vCPUs, summing to 35 min.", "r²SCAN+U single point, 2 runs (22 atoms, 30 k-points, spin-polarised): 48 s to 2.5 min each on 4 vCPUs.", "UppASD, classical Heisenberg Monte Carlo temperature scan with the model's ground state and spin waves (8 spins and 58 couplings per cell, supercells of some thousands of spins): 19 s on 16 vCPUs (AMD EPYC).", "Together these used 9.6 vCPU-hours."]}}